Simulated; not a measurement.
{"formula": "CoGeO3", "space_group": "C2/c", "property": "electric field gradients and quadrupole couplings", "method": {"name": "r²SCAN+U (U = 2.3 eV on Co)", "program": "dft", "known_error": "In our tests on 74 crystals, none a known magnet or with a U, 83 quadrupole couplings lay typically 10% from the measured ones, but small ones can be far off, and in four salts with nearly degenerate d orbitals Fe's Mössbauer splittings were mostly 1.6 to 3 times too large."}, "notes": ["The gradients are for atoms at rest. Vzz is the tensor's principal value of largest size. A coupling is the size of eQVzz/h, for the isotope's tabulated quadrupole moment Q (Stone, IAEA, INDC(NDS)-0833, 2021). A site's number counts its element's sites in the structure's order.", "The gradients are those of the magnetic state, whose order, uneven filling of the orbitals or slight distortion can give a site a gradient or an asymmetry that the structure's symmetry forbids. Where it makes a site's atoms differ, the largest is given. An NQR line leaves out the hyperfine field of that order, which would split it.", "The remaining notes are on the crystal's structure and ground state.", "A real form can lie above another if it is made at high pressure or temperature. DFT can also misrank two forms, as r²SCAN puts rutile above anatase, and hcp Co above bcc.", "In our tests on oxides, the gap in r²SCAN with a U missed measured ones by 0.5 eV on average, and was about as often too wide as too narrow.", "r²SCAN+U can choose the wrong magnetic order, or give one to a crystal that really has none."], "caution": "Some of these results are doubtful; see the notes after them.", "structure": {"cell": {"a": 9.636, "b": 9.051, "c": 5.184, "beta": 101.16}, "sites": [["Co", "4e", 0, 0.0923, 0.25], ["Co", "4e", 0, 0.7309, 0.25], ["Ge", "8f", 0.1983, 0.4063, 0.2873], ["O", "8f", 0.1175, 0.2564, 0.1177], ["O", "8f", 0.1173, 0.0908, 0.6349], ["O", "8f", 0.1389, 0.4326, 0.593]], "relaxed_in": "r²SCAN+U (U = 2.3 eV on Co)", "starting_structure": "a measured one from the Crystallography Open Database"}, "values": {"sites": {"Co1": {"Vzz_1e21_V_per_m2": 10.5, "asymmetry": 0.35, "Vzz_axis": "along a", "isotope": "59Co", "quadrupole_coupling_size_MHz": 107, "highest_NQR_line_MHz": 22.6}, "Co2": {"Vzz_1e21_V_per_m2": 8.44, "asymmetry": 0.83, "Vzz_axis": "along a", "isotope": "59Co", "quadrupole_coupling_size_MHz": 85.7, "highest_NQR_line_MHz": 17.0}, "Ge": {"Vzz_1e21_V_per_m2": -10.0, "asymmetry": 0.41, "isotope": "73Ge", "quadrupole_coupling_size_MHz": 47.4, "highest_NQR_line_MHz": 7.79}, "O1": {"Vzz_1e21_V_per_m2": 10.8, "asymmetry": 0.49, "isotope": "17O", "quadrupole_coupling_size_MHz": 6.67, "highest_NQR_line_MHz": 1.92}, "O2": {"Vzz_1e21_V_per_m2": 9.58, "asymmetry": 0.16, "isotope": "17O", "quadrupole_coupling_size_MHz": 5.93, "highest_NQR_line_MHz": 1.77}, "O3": {"Vzz_1e21_V_per_m2": -11.3, "asymmetry": 0.75, "isotope": "17O", "quadrupole_coupling_size_MHz": 7.0, "highest_NQR_line_MHz": 1.93}}}, "ground_state": {"method": "r²SCAN+U", "program": "dft", "energy_above_hull_meV_per_atom": 12, "magnetic_order": "antiferromagnetic"}, "notes_on_the_results": {"notes": ["By Löwdin's projections, Co1's d orbitals hold 7.22 electrons, and dxy + dx²−y² − (dxz + dyz)/2 − dz² is +0.36, with z along the axis of Vzz; Co2's d orbitals hold 7.22 electrons, and dxy + dx²−y² − (dxz + dyz)/2 − dz² is +0.27, with z along the axis of Vzz. These counts move charge from anions to cations, so they compare only between sites with like neighbours, and to about 0.03 electron. A positive imbalance makes Vzz more positive, but uneven p orbitals, which aren't counted, often outweigh it.", "Where the asymmetry is near 1, Vzz's sign and axis say little.", "The remaining notes are on the crystal's structure and ground state.", "One compound that might be among its lowest competing phases, Co₂₉Ge₁₃O₅₆ (from the Materials Project, space group R3, with 98 atoms in its primitive cell), went uncalculated, so the energy above the hull may be too low.", "Another structure of this formula, one built by analogy with a form of MnGeO₃, in space group R-3, lies 8 meV per atom below the crystal.", "The electrons with a U may settle in several states, and this is the lowest that a search found in this cell."]}, "run_times": {"this_property": ["r²SCAN+U single point with electric field gradients (40 atoms, 96 k-points, spin-polarised): 45 s on 16 vCPUs (AMD EPYC).", "r²SCAN+U single point (40 atoms, 96 k-points, spin-polarised): 96 s on 16 vCPUs (AMD EPYC).", "Together these used 38 vCPU-minutes."]}}